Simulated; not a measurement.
{"formula": "Sr2FeO4", "space_group": "P2_1/c", "property": "electric field gradients and quadrupole couplings", "method": {"name": "r²SCAN+U (U = 2.5 eV on Fe)", "program": "dft", "known_error": "In our tests on 74 crystals, none a known magnet or with a U, 83 quadrupole couplings lay typically 10% from the measured ones, but small ones can be far off, and in four salts with nearly degenerate d orbitals Fe's Mössbauer splittings were mostly 1.6 to 3 times too large."}, "notes": ["The gradients are for atoms at rest. Vzz is the tensor's principal value of largest size. A coupling is the size of eQVzz/h, for the isotope's tabulated quadrupole moment Q (Stone, IAEA, INDC(NDS)-0833, 2021). A site's number counts its element's sites in the structure's order.", "The gradients are those of the magnetic state, whose order, uneven filling of the orbitals or slight distortion can give a site a gradient or an asymmetry that the structure's symmetry forbids. Where it makes a site's atoms differ, the largest is given. An NQR line leaves out the hyperfine field of that order, which would split it.", "The remaining notes are on the crystal's structure and ground state.", "In our tests on oxides, the gap in r²SCAN with a U missed measured ones by 0.5 eV on average, and was about as often too wide as too narrow.", "r²SCAN+U can choose the wrong magnetic order, or give one to a crystal that really has none."], "caution": "The crystal's structure or ground state is in some doubt; see the notes after the results.", "values": {"sites": {"Sr1": {"Vzz_1e21_V_per_m2": 5.38, "asymmetry": 0.32, "isotope": "87Sr", "quadrupole_coupling_size_MHz": 39.7, "highest_NQR_line_MHz": 6.56}, "Sr2": {"Vzz_1e21_V_per_m2": 4.43, "asymmetry": 0.72, "isotope": "87Sr", "quadrupole_coupling_size_MHz": 32.7, "highest_NQR_line_MHz": 5.21}, "Fe": {"Vzz_1e21_V_per_m2": 2.85, "asymmetry": 0.15}, "O1": {"Vzz_1e21_V_per_m2": 6.7, "asymmetry": 0.32, "Vzz_axis": "at 18° to its shortest bond (to Fe)", "isotope": "17O", "quadrupole_coupling_size_MHz": 4.15, "highest_NQR_line_MHz": 1.22}, "O2": {"Vzz_1e21_V_per_m2": 6.0, "asymmetry": 0.6, "Vzz_axis": "at 19° to its shortest bond (to Fe)", "isotope": "17O", "quadrupole_coupling_size_MHz": 3.72, "highest_NQR_line_MHz": 1.05}, "O3": {"Vzz_1e21_V_per_m2": 7.39, "asymmetry": 0.51, "Vzz_axis": "at 23° to its shortest bond (to Fe)", "isotope": "17O", "quadrupole_coupling_size_MHz": 4.57, "highest_NQR_line_MHz": 1.31}, "O4": {"Vzz_1e21_V_per_m2": 6.19, "asymmetry": 0.39, "Vzz_axis": "at 20° to its shortest bond (to Fe)", "isotope": "17O", "quadrupole_coupling_size_MHz": 3.83, "highest_NQR_line_MHz": 1.12}}}, "structure": {"cell": {"a": 6.024, "b": 7.29, "c": 10.713, "beta": 117.36}, "sites": [["Sr", "4e", 0.0098, 0.0084, 0.3012], ["Sr", "4e", 0.3047, 0.6513, 0.5702], ["Fe", "4e", 0.351, 0.2204, 0.5852], ["O", "4e", 0.1293, 0.1728, 0.1294], ["O", "4e", 0.2771, 0.1537, 0.926], ["O", "4e", 0.2822, 0.5146, 0.0872], ["O", "4e", 0.3152, 0.7339, 0.8215]], "relaxed_in": "r²SCAN+U (U = 2.5 eV on Fe)", "starting_structure": "a guess, made by putting other elements into another crystal's structure, and relaxing or resizing it with learned potentials"}, "ground_state": {"method": "r²SCAN+U", "program": "dft", "energy_above_hull_meV_per_atom": 86, "magnetic_order": "antiferromagnetic"}, "notes_on_the_results": {"notes": ["By Löwdin's projections, O1's p orbital along the axis of Vzz holds 1.53 electrons, and the two across it 1.72 each on average; O3's p orbital along the axis of Vzz holds 1.52 electrons, and the two across it 1.72 each on average; O4's p orbital along the axis of Vzz holds 1.55 electrons, and the two across it 1.72 each on average. These counts move charge from anions to cations, so they compare only between sites with like neighbours, and to about 0.03 electron. In our tests an imbalance of under 0.2 electron followed the gradient poorly.", "The remaining notes are on the crystal's structure and ground state.", "The crystal lies 86 meV per atom above another structure of this formula, one from the Materials Project in space group I4/mmm.", "The electrons with a U may settle in several states, and this is the lowest that a search found in this cell."]}, "run_times": {"this_property": ["r²SCAN+U single point with electric field gradients (56 atoms, 48 k-points, spin-polarised): 4.0 min on 16 vCPUs (Intel Xeon).", "r²SCAN+U single point (56 atoms, 48 k-points, spin-polarised): 3.1 min on 16 vCPUs (Intel Xeon).", "Together these used 1.9 vCPU-hours."]}}